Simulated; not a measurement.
{"step": "a step that breaks In40–O105, In40–O246, Zn44–O264, O97–Al187, O134–Al179, Al165–O222 and H271–H272 and forms Ga2–H271, Ga11–O264, In40–H271, Zn44–O104, Zn54–O90, O105–Al153, O134–H272 and Al149–O246, which the search gave in place of Al–O + H₂ → Al–H + H–O", "site": "one of the stack's own Al–O bonds", "place": "0.0 Å into the amorphous Al₂O₃ from interface 1, amorphous In₃GaZn₂O₈ under amorphous Al₂O₃", "stack": "amorphous Al₂O₃ on amorphous In₃GaZn₂O₈", "model": "The clean cell has 270 atoms and is 11.0 × 11.0 Å in the plane. It repeats 15 Å of amorphous In₃GaZn₂O₈ and 12 Å of amorphous Al₂O₃, with no vacuum. The periodic stack has 15 Å of amorphous In₃GaZn₂O₈ and 12 Å of amorphous Al₂O₃, with two abrupt interfaces and no hydrogen. Both glasses were melted and quenched together, with walls to keep their cations from mixing, on the learned potential NEP89, and then annealed on the learned potential PET-MAD, while a restraint kept the layers from polarising along the normal. This one was chosen from 8 that r²SCAN relaxed, by their energies, gaps, built-in fields and odd coordinations. It was quenched as InGaZnO₄, and In then replaced half of the Ga, evenly in depth and on the sites with more neighbours. r²SCAN aged it by keeping whichever of 882 local disturbances lowered it, and relaxed its atoms and its period at a fixed area. The glass rearranged on that replacement, with atoms moving by up to 2.1 Å, so a site may have other neighbours than in the InGaZnO₄ stack. It is one model of many possible local structures.", "method": "Plane-wave PAW DFT in our DFT code, with waves that fade out about a cutoff of 510 eV and end at 561, the one k-point (¼, ¼, ¼) and 0.01 eV of Gaussian smearing. A model of springs sketched routes for this step, with its possible partners and the sides from which they meet. A learned potential followed those, and proposed 2 routes. The meta-GGA r²SCAN took a single point at each one's top, and relaxed the ends of each, with all atoms free in a fixed lattice. It ran a climbing-image nudged elastic band of five inner images on 1 of them. That path dipped under an end, so it was run again from the dip. The screened hybrid HSE06 then relaxed that route's ends and band again. The values in the double range-separated hybrid HISS are single points on HSE06's structures. The values in r²SCAN+rVV10 and the GGA RPBE are single points on r²SCAN's structures. The periodic images of each stage's fitted dipole are removed by this study's own model of layered dielectrics. Every functional's start, top and end were solved with a search for lower electronic states. This is one step at one site of one model, and another mechanism can be lower. The energies have no vibrations, tunnelling or temperature.", "known_errors": "Against 10 measured activation energies of H₂'s reaction with dangling bonds and of the H's loss, with zero-point terms, HSE06 was 0.35 eV off on average (16% of their size). That missed our marks, but beat predicting no change between like cases. The others' mean misses were: HISS 0.36 eV (17%), r²SCAN 0.39 eV (18%). At the Si and Ge of a channel, its barriers counted from H₂ in the gas were on average 0.33 eV too low (21%), and its energies to free an H atom 0.48 eV too high (18%). Some of the measured barriers count from H₂ dissolved in the oxide, which could move that first error by 0.1 eV (6%) either way. Those are all in Si, SiGe, SiC or SiO₂, and no other material's, passivant's or step's energy was checked. In 162 cases drawn at random, a wider search from another seed found a top over 0.1 eV lower in r²SCAN for 11, by up to 1.05 eV (65% of its barrier). In 124 cases, VASP's r²SCAN barrier on the same structures differed by 0.01 eV on average (0.9%).", "notes": ["The path was begun for the named step, so a more direct one between these ends can be much lower.", "In HSE06 and r²SCAN no part of the molecule ends on the bond's own Al179.", "In HSE06 and r²SCAN an atom over 5 Å away moves by over 0.4 Å between the ends, so the energies may include a change in the stack itself.", "In HSE06 the path passes a well of at least 0.25 eV, so it is more than one step, and only one of its tops was climbed.", "The two paths differ in whether In40–O246, Zn44–O264, Ga18–O129, Ga11–O264 and Al170–O222 change, so some of the functionals' spread may come from that."], "conventions": "The reaction energy is the end's less the start's. Each is this route's own local minimum, with the reactants or the products side by side, and their lowest form can lie well under it. Atoms keep their numbers in the clean stack, but for added ones and the site's own H, which follow those, and z runs across the layers. Each near atom is given in one periodic image, so a bond may cross the cell's edge. An IAO charge is an atom's charge in our DFT code's intrinsic atomic orbitals.", "bonds_in_HSE06": {"broken": ["In40–O105", "In40–O246", "Zn44–O264", "O97–Al187", "O134–Al179", "Al165–O222", "H271–H272"], "formed": ["Ga2–H271", "Ga11–O264", "In40–H271", "Zn44–O104", "Zn54–O90", "O105–Al153", "O134–H272", "Al149–O246"]}, "barrier_eV": {"HSE06": 2.45, "HISS": 2.62, "r²SCAN": 2.56, "r²SCAN+rVV10": 2.54, "RPBE": 2.4}, "reverse_barrier_eV": {"HSE06": 2.09, "HISS": 2.08, "r²SCAN": 2.18, "r²SCAN+rVV10": 2.19, "RPBE": 2.23}, "reaction_energy_eV": {"HSE06": 0.36, "HISS": 0.54, "r²SCAN": 0.38, "r²SCAN+rVV10": 0.35, "RPBE": 0.18}, "eV over the neutral site alone and H₂ in the gas": {"start": {"HSE06": 0.76, "HISS": 0.72, "r²SCAN": 0.65, "r²SCAN+rVV10": 0.53, "RPBE": 1.13}, "top": {"HSE06": 3.22, "HISS": 3.34, "r²SCAN": 3.21, "r²SCAN+rVV10": 3.07, "RPBE": 3.53}, "end": {"HSE06": 1.12, "HISS": 1.26, "r²SCAN": 1.03, "r²SCAN+rVV10": 0.88, "RPBE": 1.3}}, "agreement_of_the_functionals": {"spread_of_the_barrier": "0.22 eV, or 9% of HSE06's barrier", "all_give_the_reaction_energy_one_sign": true}, "paths": {"HSE06": {"distance_along_it_angstrom": [0.0, 3.69, 6.81, 7.54, 10.74, 13.99, 17.46], "uncorrected_energy_eV": [0.0, 1.76, 1.74, 1.51, 2.45, 1.34, 0.36], "lengths_angstrom": {"Ga2–H271": [2.74, 4.67, 6.36, 6.44, 4.13, 2.75, 1.93], "Ga11–O264": [2.62, 2.39, 2.56, 2.52, 2.06, 2.14, 2.23], "In40–O105": [2.26, 2.22, 2.21, 2.23, 2.2, 3.4, 3.75], "In40–O246": [2.15, 2.15, 2.14, 2.14, 2.14, 2.19, 2.52], "In40–H271": [2.78, 3.83, 4.31, 4.22, 3.13, 3.11, 1.93], "Zn44–O104": [2.72, 2.48, 2.58, 2.55, 2.13, 2.19, 2.2], "Zn44–O264": [2.08, 2.24, 2.15, 2.16, 2.77, 2.61, 2.46], "Zn54–O90": [3.5, 3.59, 3.58, 3.6, 3.56, 3.43, 2.13], "O97–Al187": [2.04, 2.05, 2.02, 2.02, 2.01, 2.09, 2.46], "O105–Al153": [3.12, 3.23, 3.2, 3.17, 3.36, 1.97, 1.89], "O134–Al179": [2.09, 3.14, 2.75, 2.76, 2.96, 2.91, 2.92], "O134–H272": [3.2, 1.66, 1.85, 1.8, 0.99, 0.97, 0.98], "Al149–O246": [3.22, 3.08, 3.24, 3.23, 3.17, 2.47, 1.97], "Al165–O222": [2.18, 2.17, 2.13, 2.13, 2.17, 2.26, 2.63], "Al179–H271": [3.77, 1.94, 2.64, 2.96, 2.96, 4.15, 5.41], "H271–H272": [0.74, 0.75, 0.74, 0.75, 2.52, 4.17, 3.34]}}, "r²SCAN": {"distance_along_it_angstrom": [0.0, 3.57, 6.46, 9.48, 12.04, 14.98, 17.01], "uncorrected_energy_eV": [0.0, 1.77, 1.66, 2.56, 1.55, 1.01, 0.38], "lengths_angstrom": {"Ga2–H271": [2.72, 4.56, 6.32, 4.07, 2.68, 2.51, 1.85], "Ga18–O129": [2.23, 2.31, 2.28, 2.32, 2.22, 2.69, 2.66], "In40–O105": [2.28, 2.25, 2.25, 2.22, 2.29, 3.54, 3.75], "In40–H271": [2.77, 3.81, 4.28, 3.1, 3.07, 1.86, 1.98], "Zn44–O104": [2.68, 2.42, 2.46, 2.15, 2.15, 2.16, 2.25], "Zn54–O90": [3.47, 3.57, 3.54, 3.52, 3.45, 2.5, 2.1], "O97–Al187": [2.06, 2.06, 2.04, 2.02, 2.04, 2.17, 2.52], "O105–Al153": [3.06, 3.14, 3.12, 3.3, 3.24, 1.92, 1.89], "O134–Al179": [2.08, 3.11, 2.97, 2.95, 2.78, 2.95, 2.91], "O134–H272": [3.19, 1.67, 1.68, 0.99, 0.98, 0.97, 0.98], "Al149–O246": [3.22, 3.09, 3.21, 3.2, 2.82, 2.02, 1.98], "Al165–O222": [2.23, 2.21, 2.18, 2.21, 2.25, 2.43, 2.76], "Al170–O222": [2.66, 2.66, 2.69, 2.67, 2.63, 2.51, 2.21], "Al179–H271": [3.79, 2.01, 2.77, 3.03, 4.13, 4.72, 5.44], "H271–H272": [0.74, 0.74, 0.75, 2.56, 4.29, 3.97, 3.4]}}}, "hydrogen's_vibrations_in_r²SCAN": {"moving_atoms_with_all_others_held": ["H271", "H272"], "harmonic_modes_per_cm": {"start": [202, 446, 531, 629, 776, 4346], "top": [582, 985, 1110, 1136, 1214, 3074], "end": [593, 753, 980, 1159, 1205, 3288], "H₂ in the gas": [4437]}, "note": "The top's unstable mode needs atoms that are held here, so it isn't among these, and the top's zero-point term keeps a mode too many.", "zero_point_energy_to_add_eV": {"barrier": {"H": 0.072, "D": 0.051}, "top_over_H₂_in_the_gas": {"H": 0.23, "D": 0.16}, "reverse_barrier": {"H": 0.007, "D": 0.005}, "reaction_energy": {"H": 0.065, "D": 0.046}}}, "rates": {"about": "Estimates as (kT/h) exp(−barrier/kT), with any zero-point term above, and with no entropy or tunnelling. They are for atoms that already lie as at that end, so the supply of a reactant isn't in them. A barrier under 0.15 eV has none, nor has a path with no top between its ends, or an end that is held or that lies over a dip. The isotope ratio is from the harmonic partition functions of the modes above. An error of 0.1 eV is a factor of 18 at 125 °C, and of 6 at 400 °C.", "forward at 125 °C": {"log10_per_second": {"HSE06": -19.0, "HISS": -21.2, "r²SCAN": -20.4, "r²SCAN+rVV10": -20.1, "RPBE": -18.4}, "spread_in_decades": 2.8, "rate_over_that_with_D_for_every_moving_H": 0.8}, "forward at 400 °C": {"log10_per_second": {"HSE06": -5.7, "HISS": -7.0, "r²SCAN": -6.6, "r²SCAN+rVV10": -6.4, "RPBE": -5.4}, "spread_in_decades": 1.6, "rate_over_that_with_D_for_every_moving_H": 1.1}, "reverse at 125 °C": {"log10_per_second": {"HSE06": -13.6, "HISS": -13.5, "r²SCAN": -14.8, "r²SCAN+rVV10": -14.9, "RPBE": -15.4}, "spread_in_decades": 1.9, "rate_over_that_with_D_for_every_moving_H": 1.0}, "reverse at 400 °C": {"log10_per_second": {"HSE06": -2.6, "HISS": -2.5, "r²SCAN": -3.2, "r²SCAN+rVV10": -3.3, "RPBE": -3.6}, "spread_in_decades": 1.1, "rate_over_that_with_D_for_every_moving_H": 1.0}}, "electrons_in_HSE06": {"gap of amorphous In₃GaZn₂O₈, eV": 2.26, "start": {"iao_charges": {"H271": 0.01, "H272": 0.02, "O134": -0.89, "Al179": 1.26}}, "top": {"iao_charges": {"H271": -0.24, "H272": 0.37, "O134": -0.73, "Al179": 1.24}, "localised orbitals over the valence edge of amorphous In₃GaZn₂O₈": [{"eV": 0.97, "spin": "both", "filling": 1.0, "largest_shares": {"H271": 0.35, "O130": 0.22, "O112": 0.18}}]}, "end": {"iao_charges": {"H271": -0.2, "H272": 0.38, "O134": -0.79, "Al179": 1.27}}}, "ends_in_HSE06": {"start": [{"atom": "H271", "bonds_angstrom": {"H272": 0.744}}, {"atom": "H272", "bonds_angstrom": {"H271": 0.744}}, {"atom": "O134", "bonds_angstrom": {"Al149": 1.77, "Al182": 1.793, "Al179": 2.088}, "bond_angles_degrees": [92.5, 128.2, 128.4]}, {"atom": "Al179", "bonds_angstrom": {"O112": 1.764, "O106": 1.817, "O62": 1.846, "O216": 1.867, "O134": 2.088}}], "end": [{"atom": "H271", "bonds_angstrom": {"In40": 1.926, "Ga2": 1.931}, "bond_angles_degrees": [111.4]}, {"atom": "H272", "bonds_angstrom": {"O134": 0.977}}, {"atom": "O134", "bonds_angstrom": {"H272": 0.977, "Al182": 1.798, "Al149": 2.029}, "bond_angles_degrees": [98.3, 107.1, 145.9]}, {"atom": "Al179", "bonds_angstrom": {"O112": 1.757, "O216": 1.762, "O106": 1.785, "O62": 1.805}, "bond_angles_degrees": [92.3, 105.4, 106.8, 107.5, 120.5, 125.3]}]}, "near_atoms_in_HSE06_angstrom": {"start": {"H272": [1.04, 2.12, -2.94], "O134": [0.51, 0.8, -0.07], "O106": [-1.23, -1.3, -0.6], "Al179": [-1.43, 0.5, -0.78], "Al149": [2.04, 0.49, -0.9], "Al182": [0.03, 2.24, 0.88], "Al171": [0.84, -0.13, 2.36], "H271": [1.07, 2.72, -2.51], "O62": [-1.67, 1.98, 0.3], "O210": [-0.05, 1.45, 2.46], "O112": [-1.01, 0.83, -2.46], "In31": [0.27, -0.76, -3.16], "O130": [1.96, 0.19, -2.63], "Ga11": [-3.04, -1.68, -0.84], "O105": [2.97, 1.95, -1.06], "O216": [-3.27, 0.16, -0.8], "O113": [1.25, 3.54, 0.78], "Zn59": [-1.14, 2.73, -2.9], "O84": [-0.32, 3.95, -1.54], "O264": [-2.6, -4.22, -0.36], "Al153": [4.43, 1.48, 1.65], "In40": [3.51, 1.59, -3.23], "O246": [4.97, 0.39, -2.22], "O119": [2.65, 4.67, -1.33], "Ga7": [0.95, 5.29, -1.75], "O241": [-0.45, 3.5, -4.67], "O90": [2.62, 3.18, -4.51], "Zn44": [-3.46, -4.37, -2.25], "O102": [0.92, -5.21, -3.54], "Ga2": [1.23, 4.33, -4.73], "O104": [-2.86, -4.54, -4.89], "Al165": [-0.14, 0.41, 7.93], "Zn54": [2.44, 2.87, -7.99], "O222": [0.84, 2.19, 8.71], "Al187": [-0.41, -2.19, 9.2], "O97": [0.39, -0.34, 9.55]}, "top, those over 0.1 Å from the start": {"H272": [0.0, 0.0, 0.0], "O134": [0.7, 0.66, 0.22], "O106": [-1.23, -1.12, -0.48], "Al179": [-2.02, 0.45, -0.93], "Al149": [2.03, 0.47, -1.09], "Al182": [-0.07, 2.27, 0.88], "H271": [0.58, 1.26, -2.1], "O62": [-1.74, 1.82, 0.25], "O112": [-1.62, 0.85, -2.57], "In31": [0.2, -0.32, -3.15], "O130": [2.26, -0.19, -2.73], "Ga11": [-2.96, -2.04, -0.69], "O105": [2.83, 1.99, -1.23], "O216": [-3.6, -0.2, -0.69], "O264": [-2.39, -3.96, -0.22], "In40": [3.44, 1.62, -3.31], "O246": [4.97, 0.53, -2.29], "O90": [2.5, 3.2, -4.47], "Zn44": [-3.41, -4.39, -2.76], "O104": [-2.89, -4.61, -4.81]}, "end, those over 0.1 Å from the start": {"H272": [0.45, 1.2, -1.27], "O134": [0.93, 1.17, -0.42], "O106": [-1.35, -1.24, -0.57], "Al179": [-1.85, 0.44, -0.93], "Al149": [2.74, 0.6, -1.11], "Al182": [0.04, 2.25, 0.71], "Al171": [0.86, -0.18, 2.46], "H271": [2.07, 3.36, -3.23], "O62": [-1.71, 1.83, 0.21], "O210": [-0.06, 1.33, 2.22], "In31": [0.37, -0.71, -3.17], "O130": [1.92, 0.56, -2.67], "Ga11": [-3.1, -1.92, -0.8], "O105": [3.44, 1.79, -0.07], "O216": [-3.55, -0.02, -1.0], "O113": [1.24, 3.58, 0.97], "Zn59": [-1.15, 2.8, -2.83], "O84": [-0.28, 3.82, -1.37], "O264": [-2.51, -4.03, -0.34], "Al153": [4.35, 1.54, 1.57], "In40": [3.12, 1.86, -3.81], "O246": [4.46, 0.6, -2.08], "O119": [2.71, 4.52, -1.11], "Ga7": [1.04, 5.12, -1.68], "O90": [2.45, 3.0, -5.56], "Zn44": [-3.37, -4.44, -2.61], "O102": [0.96, -5.27, -3.46], "O104": [-2.93, -4.6, -4.76], "Al165": [-0.19, 0.2, 7.91], "Zn54": [2.3, 2.86, -7.67], "O222": [1.12, 2.25, 8.9], "Al187": [-0.57, -2.49, 9.2]}}, "other_routes_in_r²SCAN": ["Its end relaxed to the start's bonds, or most of the way."], "run_times": ["r²SCAN relaxation in our DFT code (270 atoms): 64 s on 16 vCPUs (AMD EPYC).", "r²SCAN single point with a search for lower states in our DFT code, 4 runs (270 to 272 atoms): 129 to 209 s each on 16 vCPUs (AMD EPYC).", "sketches of the reaction's routes from a model of springs: 4 s on 2 vCPUs (AMD EPYC).", "searches for saddles and their ends with a learned potential, and not DFT (272 atoms): 68 s on one shared H100.", "r²SCAN single point in our DFT code, 2 runs (272 atoms): 38 to 53 s each on 16 vCPUs (AMD EPYC).", "r²SCAN relaxation of a reaction's end in our DFT code, 6 runs (272 atoms): 80 to 371 s each on 16 vCPUs (AMD EPYC).", "r²SCAN elastic band in our DFT code, 2 runs (272 atoms): 2,375 to 4,768 s each on 16 vCPUs (AMD EPYC).", "HSE06 relaxation in our DFT code (270 atoms): 32 s on one H200.", "HSE06 single point with a search for lower states in our DFT code (270 atoms): 598 s on 32 vCPUs (AMD EPYC).", "HSE06 relaxation of a reaction's end in our DFT code, 2 runs (272 atoms): 20 to 21 s each on one H200.", "HSE06 elastic band in our DFT code (272 atoms): 229 s on one H200.", "HSE06 single point with a search for lower states in our DFT code, 2 runs (272 atoms): 38 to 40 s each on one H200.", "HSE06 single point with a search for lower states in our DFT code (272 atoms): 46 s on one H100.", "HISS single point with a search for lower states in our DFT code, 3 runs (272 atoms): 53 to 67 s each on one H200.", "HISS single point with a search for lower states in our DFT code (270 atoms): 909 s on 32 vCPUs (Intel Xeon).", "RPBE single point with a search for lower states in our DFT code, 4 runs (270 to 272 atoms): 101 to 141 s each on 16 vCPUs (AMD EPYC).", "r²SCAN+rVV10 single point with a search for lower states in our DFT code, 4 runs (270 to 272 atoms): 153 to 184 s each on 16 vCPUs (AMD EPYC).", "r²SCAN displacements of hydrogen in our DFT code, 3 runs (272 atoms): 355 to 530 s each on 16 vCPUs (AMD EPYC)."]}